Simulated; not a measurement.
{"formula": "VFeGe", "space_group": "Ima2", "property": "Bader charges", "method": {"name": "r²SCAN, with Bader's analysis of the density", "program": "our DFT code", "known_error": "In our tests on over 100 crystals, our DFT code's and VASP's mean charges of an element differed by 0.01 e in the median, and by about 0.3 e at most, in perchlorates, where our DFT code's match a calculation with all the electrons."}, "notes": ["Sites are numbered by element in the order of the structure's list, and are given only where an element's atoms differ by 0.05 e or more.", "A Bader charge is not an oxidation state: in a salt it's usually smaller, and in an alloy it also counts how the atoms share the space.", "Our own script averages the atoms' charges, and gives any maximum of the density on a bond between two like atoms of a non-metal or metalloid to those atoms.", "Electrons between the atoms, as in an electride, count as an atom's unless the density has a maximum there.", "The remaining notes are on the crystal's structure and ground state.", "r²SCAN puts the magnetic metals Cr, Fe and Co too low in energy beside many of their compounds, so one that has been made can seem unstable, most of all where that element is among its competing phases.", "r²SCAN can give a metal moments that are too large, or that the real one lacks, and can choose the wrong order."], "caution": "The crystal's structure or ground state is in some doubt; see the notes after the results.", "structure": {"cell": {"a": 6.897, "b": 10.829, "c": 6.377}, "sites": [["V", "4b", 0.25, 0.0064, 0], ["V", "4b", 0.25, 0.2279, 0.3475], ["V", "4b", 0.25, 0.6902, 0.8816], ["Fe", "4a", 0, 0, 0.3412], ["Fe", "8c", 0.06, 0.6277, 0.2077], ["Ge", "4b", 0.25, 0.05, 0.5997], ["Ge", "8c", 0.009, 0.6647, 0.5784]], "relaxed_in": "r²SCAN", "starting_structure": "a calculated one from the Alexandria database"}, "values": {"mean_charges_e": {"V": 0.99, "Fe": -0.06, "Ge": -0.94}, "charges_of_unlike_sites_e": {"Fe1": -0.01, "Fe2": -0.08, "Ge1": -0.77, "Ge2": -1.02}, "mean_basin_volumes_Å3": {"V": 10.6, "Fe": 12.3, "Ge": 16.8}}, "ground_state": {"method": "r²SCAN", "program": "our DFT code", "energy_above_hull_meV_per_atom": 56, "magnetic_order": "antiferromagnetic"}, "notes_on_the_results": {"notes": ["The remaining notes are on the crystal's structure and ground state.", "Another structure of this formula, one built by analogy with a form of VNiGe, in space group Pnma, lies 5 meV per atom below the crystal."]}, "run_times": {"this_property": ["Our DFT code, r²SCAN single point with Bader charges (36 atoms, 192 k-points, spin-polarised): 8.3 min on 16 vCPUs (Intel Xeon)."]}}